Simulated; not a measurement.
{"formula": "Y3Fe2Al4", "space_group": "P-1", "property": "Bader charges", "method": {"name": "r²SCAN, with Bader's analysis of the density", "program": "our DFT code", "known_error": "In our tests on over 100 crystals, our DFT code's and VASP's mean charges of an element differed by 0.01 e in the median, and by about 0.3 e at most, in perchlorates, where our DFT code's match a calculation with all the electrons."}, "notes": ["Sites are numbered by element in the order of the structure's list, and are given only where an element's atoms differ by 0.05 e or more.", "A Bader charge is not an oxidation state: in a salt it's usually smaller, and in an alloy it also counts how the atoms share the space.", "Our own script averages the atoms' charges, and gives any maximum of the density on a bond between two like atoms of a non-metal or metalloid to those atoms.", "Electrons between the atoms, as in an electride, count as an atom's unless the density has a maximum there.", "The remaining notes are on the crystal's structure and ground state.", "r²SCAN puts the magnetic metals Cr, Fe and Co too low in energy beside many of their compounds, so one that has been made can seem unstable, most of all where that element is among its competing phases.", "r²SCAN can give a metal moments that are too large, or that the real one lacks, and can choose the wrong order."], "values": {"mean_charges_e": {"Y": 1.43, "Fe": -1.04, "Al": -0.55}, "charges_of_unlike_sites_e": {"Fe1": -1.01, "Fe2": -1.02, "Fe3": -1.08, "Al1": -0.45, "Al2": -0.62, "Al3": -0.49, "Al4": -0.59, "Al5": -0.58}, "mean_basin_volumes_Å3": {"Y": 16.5, "Fe": 21.0, "Al": 20.3}}, "structure": {"cell": {"a": 5.419, "b": 5.41, "c": 13.463, "alpha": 89.34, "beta": 89.07, "gamma": 61.02}, "sites": [["Y", "2i", 0.1665, 0.1676, 0.2064], ["Y", "2i", 0.1684, 0.1661, 0.4575], ["Y", "2i", 0.4924, 0.5007, 0.8783], ["Fe", "1a", 0, 0, 0], ["Fe", "1c", 0, 0.5, 0], ["Fe", "2i", 0.3336, 0.3345, 0.6679], ["Al", "1d", 0.5, 0, 0], ["Al", "1h", 0.5, 0.5, 0.5], ["Al", "2i", 0.1571, 0.1787, 0.8382], ["Al", "2i", 0.1675, 0.6659, 0.3325], ["Al", "2i", 0.3307, 0.8371, 0.6683]], "relaxed_in": "r²SCAN", "starting_structure": "a guess, made by putting other elements into another crystal's structure, and relaxing or resizing it with learned potentials"}, "ground_state": {"method": "r²SCAN", "program": "our DFT code", "energy_above_hull_meV_per_atom": 35, "magnetic_order": "ferromagnetic"}, "run_times": {"this_property": ["Our DFT code, r²SCAN single point with Bader charges (18 atoms, 288 k-points, spin-polarised): 4.1 min on 16 vCPUs (AMD EPYC)."]}}